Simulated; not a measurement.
{"formula": "Dy3InS6", "space_group": "Pnnm", "property": "electric field gradients and quadrupole couplings", "method": {"name": "r²SCAN", "program": "our DFT code", "known_error": "In our tests on 74 crystals, 83 quadrupole couplings of various elements lay typically 10% from the measured ones, and within 25% four times in five, though small ones can be far off."}, "notes": ["The gradients are for atoms at rest. Vzz is the tensor's principal value of largest size. A coupling is the size of eQVzz/h, for the isotope's tabulated quadrupole moment Q (Stone, IAEA, INDC(NDS)-0833, 2021). A site's number counts its element's sites in the structure's order.", "Spin–orbit coupling is left out, which can move the gradients at and beside In. In our tests it moved some heavy elements' by next to nothing, and Bi's in Bi₂Se₃ by over half.", "Any hyperfine field from the 4f moments of Dy is left out.", "The remaining notes are on the crystal's structure and ground state.", "Dy is calculated as trivalent, with its 4f electrons held in the core, so their moment and levels are left out. Its PAW file is pslibrary's, regenerated with an added f projector that was set by agreement with VASP.", "The gap in r²SCAN is typically 20 to 30% too narrow, by our tests."], "values": {"sites": {"Dy1": {"Vzz_1e21_V_per_m2": null}, "Dy2": {"Vzz_1e21_V_per_m2": null}, "Dy3": {"Vzz_1e21_V_per_m2": null}, "In1": {"Vzz_1e21_V_per_m2": -17.7, "asymmetry": 0.01, "Vzz_axis": "towards a neighbouring S", "isotope": "115In", "quadrupole_coupling_size_MHz": 330, "highest_NQR_line_MHz": 55.0}, "In2": {"Vzz_1e21_V_per_m2": -1.29, "asymmetry": 0.58, "Vzz_axis": "along c", "isotope": "115In", "quadrupole_coupling_size_MHz": 24.0, "highest_NQR_line_MHz": 3.89}, "S1": {"Vzz_1e21_V_per_m2": -2.45, "asymmetry": 0.28, "isotope": "33S", "quadrupole_coupling_size_MHz": 4.11, "highest_NQR_line_MHz": 2.08}, "S2": {"Vzz_1e21_V_per_m2": 6.33, "asymmetry": 0.11, "isotope": "33S", "quadrupole_coupling_size_MHz": 10.6, "highest_NQR_line_MHz": 5.32}, "S3": {"Vzz_1e21_V_per_m2": -2.2, "asymmetry": 0.54, "isotope": "33S", "quadrupole_coupling_size_MHz": 3.69, "highest_NQR_line_MHz": 1.93}, "S4": {"Vzz_1e21_V_per_m2": 0.75, "asymmetry": 0.39, "isotope": "33S", "quadrupole_coupling_size_MHz": 1.26, "highest_NQR_line_MHz": 0.644}, "S5": {"Vzz_1e21_V_per_m2": -4.59, "asymmetry": 0.4, "isotope": "33S", "quadrupole_coupling_size_MHz": 7.71, "highest_NQR_line_MHz": 3.95}, "S6": {"Vzz_1e21_V_per_m2": -2.42, "asymmetry": 0.46, "isotope": "33S", "quadrupole_coupling_size_MHz": 4.06, "highest_NQR_line_MHz": 2.1}}}, "structure": {"cell": {"a": 13.472, "b": 16.448, "c": 3.837}, "sites": [["Dy", "4g", 0.249, 0.107, 0], ["Dy", "4g", 0.3105, 0.854, 0], ["Dy", "4g", 0.4609, 0.2757, 0], ["In", "2a", 0, 0, 0], ["In", "2c", 0, 0.5, 0], ["S", "4g", 0.1125, 0.2538, 0], ["S", "4g", 0.1117, 0.8823, 0], ["S", "4g", 0.1821, 0.713, 0], ["S", "4g", 0.1922, 0.4794, 0], ["S", "4g", 0.4038, 0.5865, 0], ["S", "4g", 0.48, 0.1049, 0]], "relaxed_in": "r²SCAN", "starting_structure": "a calculated one from the Materials Project"}, "ground_state": {"method": "r²SCAN", "program": "our DFT code", "energy_above_hull_meV_per_atom": 5, "magnetic_order_without_4f_moments": "none"}, "notes_on_the_results": {"notes": ["In 10²¹ V/m², Vzz comes out as −9.11 (asymmetry 0.60) at Dy1, −8.62 (asymmetry 0.23) at Dy2 and +7.17 (asymmetry 0.67) at Dy3. That isn't given as a value, since the 4f electrons are frozen as a round shell, which leaves out their own gradient.", "By Löwdin's projections, In1's p orbital along the axis of Vzz holds 0.58 electrons, and the two across it 0.50 each on average; In2's p orbital along the axis of Vzz holds 0.54 electrons, and the two across it 0.54 each on average. These counts move charge from anions to cations, so they compare only between sites with like neighbours, and to about 0.03 electron. In our tests an imbalance of under 0.2 electron followed the gradient poorly.", "The remaining notes are on the crystal's structure and ground state.", "The crystal's relaxation began in space group P2_12_12 with 40 atoms in the primitive cell, and ended within 0.03 Å of the higher symmetry of space group Pnnm."]}, "run_times": {"this_property": ["Our DFT code, r²SCAN single point with electric field gradients (40 atoms, 60 k-points): 38 s on 16 vCPUs (AMD EPYC).", "Our DFT code, r²SCAN single point (40 atoms, 60 k-points): 54 s on 16 vCPUs (AMD EPYC).", "Together these used 25 vCPU-minutes."]}}